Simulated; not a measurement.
{"formula": "Zn2Sn2SbAs3", "space_group": "C2", "property": "Seebeck coefficient against doping and temperature", "of": {"carriers": "holes"}, "method": {"name": "Boltzmann equation at a constant relaxation time, on r²SCAN's bands with spin–orbit coupling and without rVV10", "program": "The DFT code and BoltzTraP2 26.3.1", "known_error": "In our tests on six undoped semimetals at 300 K, it had the wrong sign in four, and missed the measured coefficients by 9 to 177 μV/K. In later tests with the DFT code on ScAs and WSi₂, whose bands overlap by over 1 eV, it had the right signs, and missed their small coefficients by up to 7 μV/K. In our tests on 18 doped crystals with gaps under 1 eV in r²SCAN, it missed 76 measured coefficients by 24 μV/K in the median, and nine in ten by under 100."}, "notes": ["BoltzTraP2 interpolated the bands from 376 k-points that symmetry leaves distinct, and misses further points near the edges by about 4 meV.", "The undoped values hang on the gap, and the coefficient above all on the assumption that electrons and holes have the same relaxation time. At 300 K they hold only for a perfect crystal, since a real one's defects can outnumber so few carriers.", "Each mass is that of one parabolic band with as many holes and the same conductivity or Seebeck coefficient. Those are of the holes alone, and count the undoped crystal's own among them.", "The values without an axis are for grains of all orientations side by side. In so low a symmetry the axes are the conductivity's principal ones, which are found anew at each doping and temperature.", "While one sign of carrier conducts, the coefficient depends on how the relaxation time changes with energy, and not on its length. The second set of values has scattering in proportion to the density of states, which in doped crystals missed measurements by more, nearly always falling short, and sometimes had the wrong sign.", "Doping only moves the Fermi level in the static crystal's bands, which is crude at 10²¹ per cm³. Phonon drag and polarons are left out, and whether the crystal can be so doped or so heated isn't calculated.", "The remaining notes are on the crystal's structure and ground state.", "The ground state's two gaps alone don't show whether spin–orbit coupling has inverted the bands.", "With spin–orbit coupling a gap in r²SCAN+rVV10 is usually too narrow, unless the bands are inverted, so it needn't be nearer the real one than the gap without."], "caution": "Some of these results are doubtful; see the notes after them.", "structure": {"cell": {"a": 13.328, "b": 5.943, "c": 5.956, "beta": 116.46}, "sites": [["Zn", "4c", 0.1314, 0, 0.8672], ["Sn", "4c", 0.1276, 0.4761, 0.3874], ["Sb", "2a", 0, 0.7682, 0], ["As", "2b", 0, 0.2106, 0.5], ["As", "4c", 0.2498, 0.7372, 0.7707]], "relaxed_in": "r²SCAN+rVV10", "starting_structure": "a calculated one from the Open Quantum Materials Database"}, "values": {"net_doping_per_cm3": [1e+18, 1e+19, 1e+20, 1e+21], "seebeck_coefficient_microvolt_per_K": {"300 K": [284, 182, 84, 34], "600 K": [-22, 258, 155, 66], "900 K": [-73, 137, 210, 95]}, "seebeck_coefficient_with_scattering_by_density_of_states_microvolt_per_K": {"300 K": [-212, 39, 34, 14], "600 K": [-101, -173, 28, 25], "900 K": [-60, -109, -73, 34]}, "seebeck_coefficient_by_axis_microvolt_per_K": {"best conducting": {"300 K": [284, 161, 76, 30], "600 K": [12, 247, 142, 60], "900 K": [-49, 153, 195, 87]}, "second": {"300 K": [295, 208, 87, 36], "600 K": [-32, 268, 160, 68], "900 K": [-80, 136, 215, 96]}, "third": {"300 K": [256, 224, 99, 39], "600 K": [-74, 269, 179, 74], "900 K": [-104, 109, 235, 104]}}, "conductivity_over_relaxation_time_1e18_per_ohm_m_s": {"300 K": [0.12, 0.94, 7.0, 55], "600 K": [0.44, 0.84, 6.7, 55], "900 K": [1.2, 1.2, 6.4, 54]}, "conductivity_over_relaxation_time_by_axis_1e18_per_ohm_m_s": {"best conducting": {"300 K": [0.24, 1.7, 10, 66], "600 K": [0.59, 1.3, 9.5, 65], "900 K": [1.6, 1.7, 8.8, 64]}, "second": {"300 K": [0.09, 0.75, 6.7, 56], "600 K": [0.41, 0.76, 6.5, 56], "900 K": [1.2, 1.2, 6.3, 54]}, "third": {"300 K": [0.046, 0.36, 4.0, 44], "600 K": [0.31, 0.44, 4.1, 44], "900 K": [0.93, 0.82, 4.2, 44]}}, "undoped_seebeck_coefficient_microvolt_per_K": {"300 K": -135, "600 K": -95, "900 K": -95}, "undoped_seebeck_coefficient_with_scattering_by_density_of_states_microvolt_per_K": {"300 K": -147, "600 K": -73, "900 K": -54}, "undoped_seebeck_coefficient_by_axis_microvolt_per_K": {"best conducting": {"300 K": -100, "600 K": -72, "900 K": -73}, "second": {"300 K": -152, "600 K": -102, "900 K": -103}, "third": {"300 K": -176, "600 K": -125, "900 K": -123}}, "undoped_conductivity_over_relaxation_time_1e18_per_ohm_m_s": {"300 K": 0.098, "600 K": 0.54, "900 K": 1.3}, "undoped_conductivity_over_relaxation_time_by_axis_1e18_per_ohm_m_s": {"best conducting": {"300 K": 0.13, "600 K": 0.69, "900 K": 1.6}, "second": {"300 K": 0.093, "600 K": 0.51, "900 K": 1.3}, "third": {"300 K": 0.072, "600 K": 0.4, "900 K": 0.99}}, "undoped_carriers_of_each_sign_per_cm3": {"300 K": 8.4e+16, "600 K": 8.4e+17, "900 K": 3.6e+18}, "fermi_level_below_the_valence_band_top_eV": {"300 K": [-0.03, 0.04, 0.16, 0.46], "600 K": [-0.13, -0.02, 0.13, 0.45], "900 K": [-0.18, -0.1, 0.09, 0.43]}, "conductivity_mass_in_electron_masses": {"300 K": [0.25, 0.3, 0.41, 0.51], "600 K": [0.35, 0.37, 0.42, 0.51], "900 K": [0.41, 0.41, 0.44, 0.52]}, "seebeck_mass_in_electron_masses": {"300 K": [0.31, 0.38, 0.63, 1.1], "600 K": [0.51, 0.54, 0.69, 1.1], "900 K": [0.67, 0.69, 0.78, 1.1]}, "highest_power_factor_over_relaxation_time_1e10_W_per_m_K2_s": {"300 K": 6.6, "600 K": 24, "900 K": 48}, "doping_at_that_power_factor_per_cm3": {"300 K": 1e+21, "600 K": 1e+21, "900 K": 1e+21}, "seebeck_coefficient_at_that_power_factor_microvolt_per_K": {"300 K": 34, "600 K": 66, "900 K": 95}, "with_a_coefficient_of_at_least_100_microvolt_per_K": {"highest_power_factor_over_relaxation_time_1e10_W_per_m_K2_s": {"300 K": 4.6, "600 K": 21, "900 K": 48}, "doping_at_that_power_factor_per_cm3": {"300 K": 6e+19, "600 K": 3e+20, "900 K": 9e+20}, "seebeck_coefficient_at_that_power_factor_microvolt_per_K": {"300 K": 100, "600 K": 100, "900 K": 101}}, "gap_of_these_bands_eV": 0.09}, "ground_state": {"method": "r²SCAN+rVV10", "program": "dft", "energy_above_hull_meV_per_atom": 14, "magnetic_order": "none"}, "notes_on_the_results": {"notes": ["The undoped crystal's own electrons and holes change the coefficient by 10 μV/K or more up to 10¹⁸ per cm³ at 300 K, up to 10¹⁹ at 600 K and up to 10¹⁹ at 900 K, and the second set's often at heavier doping and lower temperature too. Those values, of which some even have their sign reversed, hang on the gap, and on giving electrons and holes the same relaxation time. r²SCAN usually makes a gap too narrow. HSE06 gives these bands a gap of 0.46 eV.", "The bands have a gap of 0.09 eV, against a gap of 0.18 eV without spin–orbit coupling. A narrow gap or an overlap can change much with the method, and these results with it.", "Within 0.3 eV of their top, the valence bands have maxima at Γ (one valley) and at Γ (one valley, 0.09 eV lower).", "The highest power factor is sought among the dopings of 10¹⁷ to 10²¹ per cm³ that give the coefficient the carriers' own sign, and leave the Fermi level within 0.5 eV of the gap. At 300, 600 and 900 K it is still rising at one of those limits. At 300, 600 and 900 K its coefficient is under 100 μV/K in size, so the carriers' own conduction of heat would leave a poor thermoelectric.", "The remaining notes are on the crystal's structure and ground state.", "In r²SCAN+rVV10, a gap as narrow as this crystal's is often half the real one, or less."]}, "run_times": {"this_property": ["r²SCAN single point, 2 runs (8 atoms): 10 s (48 k-points) and 29 s (200 k-points) on 4 vCPUs (Intel Xeon).", "r²SCAN single point with band energies, 2 runs (8 atoms, 128 k-points): 18 s (bands at 5 k-points) and 49 s (bands at 194 k-points) on 4 vCPUs (Intel Xeon).", "r²SCAN single point with band energies (8 atoms, 128 k-points, bands at 5 k-points): 3 s on one H100 GPU.", "r²SCAN+SOC single point with band energies, 4 runs (8 atoms, 96 k-points): from 27 s (bands at 39 k-points) to 74 s (bands at 152 k-points) on 16 vCPUs (AMD EPYC), summing to 3.3 min.", "BoltzTraP2, band interpolation and Boltzmann transport (8 atoms, 14 bands, 376 irreducible k-points): 26 s on 4 vCPUs (AMD EPYC).", "BoltzTraP2, band interpolation and search for valleys (8 atoms, 14 bands, 376 irreducible k-points): 23 s on 4 vCPUs (AMD EPYC).", "Together these used 63 vCPU-minutes and 3 s of an H100."]}}